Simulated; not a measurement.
{"formula": "SrCuAu", "space_group": "P-6m2", "property": "orbital make-up of the electronic states", "method": {"name": "r²SCAN, with Löwdin's projections of the states", "program": "our DFT code", "known_error": "In our tests on 61 crystals, our DFT code and VASP agreed within 0.05 eV on a centre and 1 point on a share nine times in ten, but another choice of orbitals often changes a share by 10 to 60% of itself, and typically moves a centre by 0.1 eV, or by 0.3 for an early metal's d and 0.7 for a metal's p."}, "notes": ["Our DFT code projects the states on free atoms' orbitals, made orthogonal by Löwdin's method, and our own script averages over energy, so counts and shares are approximate.", "A shell's centre is the mean energy of the middle 80% of its filled states, over all its element's atoms, and its marks are the means around their 10% and 90% points. Its count includes its share of the bonds, so a formally empty shell has one too.", "Energies are from the Fermi level, and states are counted down to −12 eV. A shell may have gaps between its marks, so its centre is a mean and needn't be a level. Weight in a distant band can pull a mark far out, and the centre too.", "Densities of states are of both spins, and are converged to about 5%, except beside narrow peaks and in dips. Those at the Fermi level are averaged over about 0.1 eV, so beside a steep edge they take in its tail.", "The empty d shell of Sr is projected on for the shares, and not for the counts.", "The d shell of Sr is wide enough to take in part of the neighbours' states, so its weight at the Fermi level can be too high.", "These states are calculated without spin–orbit coupling, which would split Au 5d."], "caution": "Some of these results are doubtful; see the notes after them.", "values": {"filled_shells": {"Cu 3d": {"electrons_per_atom": 9.9, "centre_eV": -2.65, "lower_mark_eV": -3.8, "upper_mark_eV": -2.2}, "Au 5d": {"electrons_per_atom": 9.8, "centre_eV": -4.92, "lower_mark_eV": -5.4, "upper_mark_eV": -3.6}}, "states_at_the_fermi_level_per_eV_per_atom": 0.34, "mean_states_per_eV_per_atom_in_ranges_from_the_fermi_level": {"−1.5 to 0 eV": 0.31, "−0.3 to 0 eV": 0.3, "0 to 0.3 eV": 0.41, "0 to 1.5 eV": 0.56}, "shares_at_the_fermi_level_percent": {"Sr 4d": 36, "Cu 3d": 6, "Au 5d": 5, "the rest": 53}, "states_at_the_fermi_level_per_eV_per_atom_of_its_element": {"Sr 4d": 0.37, "Cu 3d": 0.065, "Au 5d": 0.047}}, "structure": {"cell": {"a": 4.451, "c": 4.153}, "sites": [["Sr", "1a", 0, 0, 0], ["Cu", "1d", "1/3", "2/3", 0.5], ["Au", "1f", "2/3", "1/3", 0.5]], "relaxed_in": "r²SCAN", "starting_structure": "a calculated one from the Alexandria database"}, "ground_state": {"method": "r²SCAN", "program": "our DFT code", "energy_above_hull_meV_per_atom": 63, "magnetic_order": "none"}, "notes_on_the_results": {"notes": ["Within 1.5 eV of the Fermi level the density of states, per eV and atom and averaged over about 0.1 eV, is highest (0.68) at the upper end of that range. Within 1.5 eV of the Fermi level it is lowest (0.24) at −0.35 eV.", "The rest of the states lies in shells that aren't named, such as most elements' outer s, or in no orbital, as between the atoms. At the Fermi level it is so large that the named shells are a poor description. Most metals' empty p shells aren't projected on, so their neighbours' counts and shares take in part of that weight."]}, "run_times": {"this_property": ["Our DFT code, r²SCAN single point with density of states, 2 runs (3 atoms, 9×9×9 k-mesh, 4,624-point k-mesh for the density of states): 22 to 23 s each on 4 vCPUs (AMD EPYC).", "Of these, the runs added for the analysis of the shells (methods run: r²SCAN) used 88 vCPU-seconds.", "Of these, the runs added for the analysis of the Fermi level (methods run: r²SCAN) used 92 vCPU-seconds.", "A calculation may also rest on runs that weren't added for it."]}}